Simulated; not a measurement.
{"material": "Zr₃Cu₄Si₂ on 3C-SiC(001)", "family": "contacts to silicon carbide", "design": {"semiconductor": "3C-SiC", "face": "(001)", "contact": "Zr3Cu4Si2"}, "name": "Zr₃Cu₄Si₂ on 3C-SiC(001)", "semiconductor": "3C-SiC", "semiconductor_face": "(001)", "contact": "Zr3Cu4Si2", "contact_structure": "relaxed from COD 1539121", "contact_space_group": "P-62m", "spin": "none, so any magnetic order is left out", "terminating_element": null, "segregated_element": null, "method": "Periodic cells of alternating semiconductor and contact, each with two interfaces and its own orientation of the contact, which takes the strain. The learned potential PET-MAD chose each cell's endings and arrangement. Our DFT code then relaxed all but the semiconductor's middle in r²SCAN (PAW, 480 eV). A barrier joins r²SCAN's Fermi level to the bulk's HSE06 band edges through the electrostatic potential in that middle, with spin–orbit coupling in the valence edge. It and the interface energy are means of the cell's two interfaces. The interface energy is against the bulk semiconductor and the strained contact, whose strain energy is the learned potential's, at the chemical potentials given, and against the pure element for any added atoms. A relaxation has settled once its forces are under 0.12 eV/Å and the next step promises under 0.03 eV, or once they are under 0.35 eV/Å and two steps have gained under 0.03 eV.", "check_against_measurements": {"summary": "This method failed its comparison with measurements on such contacts. Against 8 published barriers of cleanly laid or reacted contacts on bare 6H-SiC, it was 0.39 eV off (root mean square), and 0.18 eV too high on average. Seven more, on oxygen-covered 3C-SiC, were 0.71 eV too low. Over all 15, the difference between two contacts was 0.51 eV off, which is worse than the 0.41 eV of predicting none, and had the right sign in only 12 of 23 pairs that differ by 0.2 eV or more. Most compounds, and interface energies, are unchecked. The calculated gaps are 0.11 to 0.14 eV under the measured ones in Hara's thesis (Kyoto University). So these values are this method's, and aren't known to be a real contact's.", "properties": {}}, "notes": ["with one cell, the barrier is that of the arrangement found, and another search could give a different one", "every interface is clean and at 0 K; the search lets the outer 3 to 4 Å of each crystal mix, which for a reactive metal can take up most or all of the contact, as that may be only 11 Å thick", "the search is short and can miss the lowest arrangement, and the barriers have no image lowering or band bending", "the k-mesh is shifted to leave out the zone's centre, so states at a band's very edge aren't sampled; a negative barrier means that the Fermi level lies in the band, and its size is rough", "VASP supplied the band edges' small steps from the k-mesh to the true extrema, and the spin–orbit shift"], "electron_barrier_eV": 0.32, "hole_barrier_eV": 1.9, "hse06_band_gap_eV": 2.22, "interface_energy_J_per_m2": 1.94, "values_are": "means over the cells", "cells_without_a_result": 0, "barrier_standard_error_eV": 0.27, "barrier_standard_error_is": "from the 0.27 eV by which such a contact's cells usually scatter", "chemical_potentials_against_the_elements_eV": {"Si": -0.36, "C": -0.36, "Zr": -0.73, "Cu": -0.55}, "cells": [{"contact_face": "(10-10)", "contact_strains_percent": [2.9, -2.7], "area_angstrom2": 75.8, "formula": "C80Cu29Si107Zr25", "electron_barrier_eV": 0.32, "hole_barrier_eV": 1.9, "interface_energy_J_per_m2": 1.94, "rough_electron_barriers_at_the_semiconductors_upper_and_lower_faces_from_the_field_in_its_middle_eV": [0.37, 0.27], "k_mesh": [4, 2, 1], "largest_force_eV_per_angstrom": 0.095, "relaxation_settled": true, "thickest_mixed_layer_angstrom": 0.2, "contact_atoms": 72, "contact_atoms_over_3.6_angstrom_from_the_semiconductors": 51, "structure_from_the_learned_potential": {"lattice_angstrom": [[6.157, 0.0, 0.0], [0.0, 12.314, 0.0], [-3.004, -3.936, 38.883]], "species": ["Cu", "Cu", "Cu", "Si", "Si", "Si", "Zr", "Zr", "Zr", "Zr", "Zr", "Zr", "Si", "Si", "Si", "Cu", "Cu", "Cu", "Zr", "Si", "Si", "Si", "Si", "Si", "Si", "Si", "Si", "C", "C", "C", "C", "C", "C", "C", "C", "Si", "Si", "Si", "Si", "Si", "Si", "Si", "Si", "C", "C", "C", "C", "C", "C", "C", "C", "Si", "Si", "Si", "Si", "Si", "Si", "Si", "Si", "C", "C", "C", "C", "C", "C", "C", "C", "Si", "Si", "Si", "Si", "Si", "Si", "Si", "Si", "C", "C", "C", "C", "C", "C", "C", "C", "Si", "Si", "Si", "Si", "Si", "Si", "Si", "Si", "C", "C", "C", "C", "C", "C", "C", "C", "Si", "Si", "Si", "Si", "Si", "Si", "Si", "Si", "C", "C", "C", "C", "C", "C", "C", "C", "Si", "Si", "Si", "Si", "Si", "Si", "Si", "Si", "C", "C", "C", "C", "C", "C", "C", "C", "Si", "Si", "Si", "Si", "Si", "Si", "Si", "Si", "C", "C", "C", "C", "C", "C", "C", "C", "Si", "Si", "Si", "Si", "Si", "Si", "Si", "Si", "C", "C", "C", "C", "C", "C", "C", "C", "Si", "Si", "Si", "Si", "Si", "Si", "Si", "Si", "C", "C", "C", "C", "C", "C", "C", "C", "Si", "Si", "Si", "Si", "Si", "Si", "Si", "Si", "Cu", "Cu", "Si", "Si", "Si", "Si", "Zr", "Zr", "Zr", "Zr", "Zr", "Zr", "Si", "Si", "Si", "Cu", "Cu", "Cu", "Zr", "Zr", "Zr", "Cu", "Cu", "Cu", "Cu", "Cu", "Cu", "Cu", "Cu", "Cu", "Si", "Si", "Si", "Zr", "Zr", "Zr", "Zr", "Zr", "Zr", "Si", "Si", "Si", "Cu", "Cu", "Cu", "Zr", "Zr", "Zr", "Cu", "Cu", "Cu", "Cu", "Cu", "Cu"], "cartesian_positions_angstrom": [[4.27, 2.025, -14.958], [4.269, 10.254, -14.943], [4.305, 6.13, -14.861], [1.981, 2.062, -14.516], [1.975, 10.202, -14.507], [1.98, 6.131, -14.425], [0.064, 12.3, -14.212], [0.131, 4.104, -13.896], [0.14, 8.151, -13.838], [3.089, 12.286, -12.926], [3.239, 8.118, -12.912], [3.228, 4.149, -12.911], [4.982, 2.007, -12.625], [4.988, 10.275, -12.614], [4.993, 6.117, -12.504], [1.176, 2.003, -12.405], [1.174, 10.289, -12.394], [1.17, 6.122, -12.186], [6.125, 12.31, -11.188], [1.777, 7.69, -10.43], [1.785, 4.626, -10.413], [4.293, 7.69, -10.38], [4.284, 4.639, -10.37], [4.228, 1.635, -10.301], [4.226, 10.691, -10.295], [1.911, 1.613, -10.277], [1.909, 10.709, -10.271], [4.577, 6.166, -9.301], [1.546, 6.163, -9.29], [4.659, 0.006, -9.274], [4.607, 3.144, -9.256], [4.604, 9.179, -9.255], [1.556, 9.177, -9.25], [1.526, 0.004, -9.256], [1.556, 3.139, -9.244], [6.145, 6.162, -8.226], [0.002, 3.102, -8.204], [0.001, 9.218, -8.206], [3.09, 0.005, -8.171], [3.063, 6.164, -8.153], [0.009, 0.005, -8.14], [3.076, 3.128, -8.126], [3.074, 9.194, -8.128], [6.151, 7.687, -7.105], [6.151, 4.634, -7.106], [0.002, 10.761, -7.101], [0.002, 1.559, -7.099], [3.083, 10.774, -7.09], [3.084, 1.548, -7.088], [3.076, 4.642, -7.051], [3.075, 7.681, -7.048], [1.539, 10.772, -5.993], [4.622, 10.771, -5.992], [1.54, 1.546, -5.992], [4.622, 1.546, -5.99], [1.526, 4.629, -5.986], [4.624, 7.69, -5.984], [4.624, 4.629, -5.985], [1.526, 7.69, -5.985], [1.538, 0.001, -4.909], [1.536, 3.082, -4.905], [1.532, 6.159, -4.895], [1.536, 9.237, -4.905], [4.62, 0.001, -4.909], [4.62, 3.082, -4.904], [4.622, 6.159, -4.894], [4.62, 9.236, -4.904], [3.079, 9.236, -3.81], [3.079, 0.0, -3.81], [3.079, 3.079, -3.81], [3.079, 6.157, -3.81], [6.157, 9.236, -3.81], [6.157, 0.0, -3.81], [6.157, 3.079, -3.81], [0.0, 6.157, -3.81], [3.079, 10.775, -2.721], [3.079, 1.539, -2.721], [3.079, 4.618, -2.721], [3.079, 7.696, -2.721], [6.157, 10.775, -2.721], [6.157, 1.539, -2.721], [6.157, 4.618, -2.721], [0.0, 7.696, -2.721], [4.618, 7.696, -1.633], [4.618, 10.775, -1.633], [4.618, 1.539, -1.633], [4.618, 4.618, -1.633], [1.539, 7.696, -1.633], [1.539, 10.775, -1.633], [1.539, 1.539, -1.633], [1.539, 4.618, -1.633], [4.618, 9.236, -0.544], [4.618, 0.0, -0.544], [4.618, 3.079, -0.544], [4.618, 6.157, -0.544], [1.539, 9.236, -0.544], [1.539, 0.0, -0.544], [1.539, 3.079, -0.544], [1.539, 6.157, -0.544], [0.0, 6.157, 0.544], [0.0, 9.236, 0.544], [0.0, 0.0, 0.544], [0.0, 3.079, 0.544], [3.079, 6.157, 0.544], [3.079, 9.236, 0.544], [3.079, 0.0, 0.544], [3.079, 3.079, 0.544], [0.0, 7.696, 1.633], [0.0, 10.775, 1.633], [0.0, 1.539, 1.633], [0.0, 4.618, 1.633], [3.079, 7.696, 1.633], [3.079, 10.775, 1.633], [3.079, 1.539, 1.633], [3.079, 4.618, 1.633], [1.539, 4.618, 2.721], [1.539, 7.696, 2.721], [1.539, 10.775, 2.721], [1.539, 1.539, 2.721], [4.618, 4.618, 2.721], [4.618, 7.696, 2.721], [4.618, 10.775, 2.721], [4.618, 1.539, 2.721], [1.539, 6.157, 3.81], [1.539, 9.236, 3.81], [1.539, 0.0, 3.81], [1.539, 3.079, 3.81], [4.618, 6.157, 3.81], [4.618, 9.236, 3.81], [4.618, 0.0, 3.81], [4.618, 3.079, 3.81], [3.078, 3.09, 4.897], [3.078, 6.155, 4.903], [3.079, 9.221, 4.898], [3.079, -0.0, 4.896], [6.158, 3.087, 4.893], [6.157, 6.155, 4.898], [6.158, 9.222, 4.895], [0.002, -0.001, 4.895], [0.005, 10.76, 5.974], [0.004, 1.551, 5.975], [3.082, 10.759, 5.977], [3.079, 1.553, 5.978], [6.154, 4.623, 5.996], [6.154, 7.685, 6.002], [3.074, 4.626, 6.009], [3.076, 7.684, 6.012], [4.625, 10.75, 7.05], [4.622, 1.561, 7.052], [1.543, 10.754, 7.055], [1.54, 1.558, 7.06], [1.527, 4.622, 7.097], [4.622, 4.623, 7.096], [1.53, 7.681, 7.101], [4.622, 7.676, 7.102], [4.632, -0.004, 8.085], [1.55, -0.004, 8.106], [4.629, 9.22, 8.18], [4.623, 3.09, 8.18], [1.537, 9.226, 8.184], [1.529, 3.089, 8.188], [1.51, 6.148, 8.225], [4.618, 6.144, 8.236], [3.106, 0.002, 9.149], [0.001, 0.008, 9.155], [3.085, 9.218, 9.254], [3.081, 3.088, 9.263], [0.005, 9.246, 9.282], [6.149, 3.073, 9.293], [3.056, 6.126, 9.301], [6.146, 6.142, 9.361], [3.106, 1.524, 10.248], [3.112, 10.779, 10.269], [0.003, 10.822, 10.287], [0.005, 1.497, 10.29], [3.062, 7.681, 10.359], [3.043, 4.595, 10.415], [6.161, 7.751, 10.452], [6.137, 4.568, 10.477], [1.582, 11.181, 11.232], [4.608, 1.225, 11.322], [1.587, 1.237, 11.315], [4.618, 11.108, 11.333], [4.569, 7.692, 11.503], [1.574, 7.598, 11.508], [4.564, 4.649, 11.55], [1.528, 4.514, 11.614], [1.328, 2.472, 13.158], [1.314, 6.201, 13.213], [1.313, 10.243, 13.292], [5.066, 6.254, 13.379], [5.115, 2.243, 13.47], [5.082, 10.362, 13.583], [3.293, 0.197, 13.881], [3.295, 8.288, 13.961], [3.342, 4.253, 14.056], [0.219, 4.264, 14.899], [0.206, 8.288, 14.928], [0.226, 0.188, 14.918], [2.045, 2.205, 15.381], [2.043, 6.281, 15.431], [2.083, 10.426, 15.489], [4.368, 2.169, 15.824], [4.379, 10.43, 15.85], [4.373, 6.312, 15.843], [2.563, 8.326, 17.178], [2.573, 0.195, 17.177], [2.564, 4.227, 17.194], [0.45, 6.289, 17.18], [0.449, 10.411, 17.17], [0.454, 2.206, 17.165], [5.148, 8.349, 17.216], [5.159, 0.158, 17.189], [5.139, 4.244, 17.176], [4.4, 6.281, 18.522], [4.398, 10.43, 18.502], [4.391, 2.203, 18.517], [2.048, 6.287, 18.991], [2.052, 10.419, 18.96], [2.041, 2.2, 19.003], [0.273, 8.352, 19.483], [0.253, 0.154, 19.465], [0.24, 4.241, 19.46], [3.373, 8.359, 20.285], [3.324, 0.149, 20.36], [3.316, 4.242, 20.383], [5.131, 6.284, 20.834], [5.134, 10.423, 20.821], [5.121, 2.198, 20.833], [1.316, 6.255, 21.304], [1.321, 10.451, 21.283], [1.316, 2.205, 21.328], [5.634, 8.352, 22.638], [5.647, 0.182, 22.649], [5.648, 4.209, 22.657], [3.522, 6.279, 22.62], [3.523, 10.434, 22.609], [3.538, 2.197, 22.677], [2.026, 8.356, 22.457], [2.083, 0.163, 22.665], [2.091, 4.233, 22.704]]}, "structure_relaxed_in_r2scan": {"lattice_angstrom": [[6.157, 0.0, 0.0], [0.0, 12.314, 0.0], [-2.991, -3.935, 38.973]], "species": ["Cu", "Cu", "Cu", "Si", "Si", "Si", "Zr", "Zr", "Zr", "Zr", "Zr", "Zr", "Si", "Si", "Si", "Cu", "Cu", "Cu", "Zr", "Si", "Si", "Si", "Si", "Si", "Si", "Si", "Si", "C", "C", "C", "C", "C", "C", "C", "C", "Si", "Si", "Si", "Si", "Si", "Si", "Si", "Si", "C", "C", "C", "C", "C", "C", "C", "C", "Si", "Si", "Si", "Si", "Si", "Si", "Si", "Si", "C", "C", "C", "C", "C", "C", "C", "C", "Si", "Si", "Si", "Si", "Si", "Si", "Si", "Si", "C", "C", "C", "C", "C", "C", "C", "C", "Si", "Si", "Si", "Si", "Si", "Si", "Si", "Si", "C", "C", "C", "C", "C", "C", "C", "C", "Si", "Si", "Si", "Si", "Si", "Si", "Si", "Si", "C", "C", "C", "C", "C", "C", "C", "C", "Si", "Si", "Si", "Si", "Si", "Si", "Si", "Si", "C", "C", "C", "C", "C", "C", "C", "C", "Si", "Si", "Si", "Si", "Si", "Si", "Si", "Si", "C", "C", "C", "C", "C", "C", "C", "C", "Si", "Si", "Si", "Si", "Si", "Si", "Si", "Si", "C", "C", "C", "C", "C", "C", "C", "C", "Si", "Si", "Si", "Si", "Si", "Si", "Si", "Si", "C", "C", "C", "C", "C", "C", "C", "C", "Si", "Si", "Si", "Si", "Si", "Si", "Si", "Si", "Cu", "Cu", "Si", "Si", "Si", "Si", "Zr", "Zr", "Zr", "Zr", "Zr", "Zr", "Si", "Si", "Si", "Cu", "Cu", "Cu", "Zr", "Zr", "Zr", "Cu", "Cu", "Cu", "Cu", "Cu", "Cu", "Cu", "Cu", "Cu", "Si", "Si", "Si", "Zr", "Zr", "Zr", "Zr", "Zr", "Zr", "Si", "Si", "Si", "Cu", "Cu", "Cu", "Zr", "Zr", "Zr", "Cu", "Cu", "Cu", "Cu", "Cu", "Cu"], "cartesian_positions_angstrom": [[4.276, 2.039, -14.989], [4.276, 10.259, -14.986], [4.289, 6.147, -14.944], [1.973, 2.067, -14.514], [1.972, 10.232, -14.511], [1.985, 6.149, -14.427], [0.07, 12.307, -14.21], [0.099, 4.122, -14.002], [0.1, 8.177, -14.002], [3.144, 12.303, -12.884], [3.225, 8.121, -12.84], [3.223, 4.183, -12.838], [5.005, 2.041, -12.651], [5.007, 10.257, -12.65], [5.006, 6.15, -12.57], [1.16, 2.011, -12.405], [1.16, 10.29, -12.402], [1.148, 6.151, -12.207], [6.105, 12.31, -11.169], [1.768, 7.665, -10.406], [1.769, 4.647, -10.405], [4.336, 7.679, -10.376], [4.338, 4.634, -10.375], [4.217, 1.615, -10.314], [4.216, 10.698, -10.313], [1.9, 1.639, -10.303], [1.9, 10.673, -10.302], [4.591, 6.156, -9.29], [1.563, 6.156, -9.264], [4.636, -0.0, -9.25], [4.608, 3.121, -9.26], [4.607, 9.191, -9.26], [1.553, 9.169, -9.242], [1.512, -0.001, -9.282], [1.553, 3.143, -9.243], [6.156, 6.156, -8.221], [0.001, 3.097, -8.206], [0.001, 9.216, -8.207], [3.072, -0.001, -8.176], [3.078, 6.157, -8.151], [-0.002, -0.0, -8.145], [3.077, 3.124, -8.134], [3.077, 9.189, -8.134], [6.153, 7.688, -7.1], [6.153, 4.626, -7.1], [0.003, 10.76, -7.096], [0.003, 1.553, -7.095], [3.076, 10.769, -7.088], [3.076, 1.544, -7.088], [3.084, 4.635, -7.046], [3.084, 7.678, -7.046], [1.536, 10.769, -5.992], [4.621, 10.77, -5.996], [1.536, 1.544, -5.992], [4.621, 1.543, -5.996], [1.53, 4.625, -5.99], [4.629, 7.688, -5.985], [4.629, 4.625, -5.985], [1.53, 7.689, -5.99], [1.537, -0.0, -4.905], [1.537, 3.08, -4.902], [1.533, 6.157, -4.895], [1.537, 9.233, -4.902], [4.619, -0.0, -4.907], [4.62, 3.079, -4.902], [4.625, 6.157, -4.891], [4.62, 9.235, -4.902], [3.079, 9.236, -3.81], [3.079, 0.0, -3.81], [3.079, 3.079, -3.81], [3.079, 6.157, -3.81], [6.157, 9.236, -3.81], [6.157, 0.0, -3.81], [6.157, 3.079, -3.81], [0.0, 6.157, -3.81], [3.079, 10.775, -2.721], [3.079, 1.539, -2.721], [3.079, 4.618, -2.721], [3.079, 7.696, -2.721], [6.157, 10.775, -2.721], [6.157, 1.539, -2.721], [6.157, 4.618, -2.721], [0.0, 7.696, -2.721], [4.618, 7.696, -1.633], [4.618, 10.775, -1.633], [4.618, 1.539, -1.633], [4.618, 4.618, -1.633], [1.539, 7.696, -1.633], [1.539, 10.775, -1.633], [1.539, 1.539, -1.633], [1.539, 4.618, -1.633], [4.618, 9.236, -0.544], [4.618, 0.0, -0.544], [4.618, 3.079, -0.544], [4.618, 6.157, -0.544], [1.539, 9.236, -0.544], [1.539, 0.0, -0.544], [1.539, 3.079, -0.544], [1.539, 6.157, -0.544], [0.0, 6.157, 0.544], [0.0, 9.236, 0.544], [0.0, 0.0, 0.544], [0.0, 3.079, 0.544], [3.079, 6.157, 0.544], [3.079, 9.236, 0.544], [3.079, 0.0, 0.544], [3.079, 3.079, 0.544], [0.0, 7.696, 1.633], [0.0, 10.775, 1.633], [0.0, 1.539, 1.633], [0.0, 4.618, 1.633], [3.079, 7.696, 1.633], [3.079, 10.775, 1.633], [3.079, 1.539, 1.633], [3.079, 4.618, 1.633], [1.539, 4.618, 2.721], [1.539, 7.696, 2.721], [1.539, 10.775, 2.721], [1.539, 1.539, 2.721], [4.618, 4.618, 2.721], [4.618, 7.696, 2.721], [4.618, 10.775, 2.721], [4.618, 1.539, 2.721], [1.539, 6.157, 3.81], [1.539, 9.236, 3.81], [1.539, 0.0, 3.81], [1.539, 3.079, 3.81], [4.618, 6.157, 3.81], [4.618, 9.236, 3.81], [4.618, 0.0, 3.81], [4.618, 3.079, 3.81], [3.078, 3.086, 4.9], [3.077, 6.156, 4.909], [3.079, 9.226, 4.901], [3.079, -0.001, 4.901], [6.156, 3.084, 4.895], [6.156, 6.157, 4.901], [6.157, 9.228, 4.897], [0.001, -0.001, 4.899], [0.006, 10.763, 5.98], [0.002, 1.546, 5.978], [3.081, 10.762, 5.983], [3.078, 1.549, 5.983], [6.149, 4.619, 5.987], [6.151, 7.694, 5.993], [3.074, 4.62, 6.004], [3.076, 7.692, 6.008], [4.625, 10.753, 7.063], [4.622, 1.558, 7.062], [1.543, 10.758, 7.07], [1.536, 1.556, 7.07], [1.52, 4.615, 7.088], [4.621, 4.62, 7.095], [1.524, 7.693, 7.095], [4.622, 7.685, 7.103], [4.63, -0.005, 8.103], [1.55, -0.002, 8.128], [4.631, 9.228, 8.189], [4.622, 3.085, 8.178], [1.535, 9.235, 8.192], [1.52, 3.08, 8.184], [1.499, 6.152, 8.173], [4.617, 6.148, 8.211], [3.109, 0.011, 9.178], [-0.001, 0.01, 9.181], [3.087, 9.215, 9.267], [3.075, 3.097, 9.258], [0.003, 9.239, 9.309], [6.142, 3.08, 9.309], [3.033, 6.129, 9.25], [6.155, 6.138, 9.336], [3.113, 1.542, 10.271], [3.119, 10.774, 10.295], [-0.002, 10.829, 10.335], [-0.0, 1.491, 10.317], [3.044, 7.669, 10.33], [3.005, 4.615, 10.347], [6.168, 7.726, 10.433], [6.137, 4.582, 10.456], [1.599, 11.172, 11.281], [4.603, 1.294, 11.378], [1.597, 1.293, 11.357], [4.602, 11.088, 11.397], [4.572, 7.439, 11.444], [1.572, 7.588, 11.492], [4.528, 4.854, 11.469], [1.53, 4.532, 11.587], [1.344, 2.494, 13.19], [1.316, 6.221, 13.214], [1.29, 10.257, 13.342], [5.117, 6.289, 13.517], [5.165, 2.248, 13.51], [5.11, 10.385, 13.63], [3.272, 0.184, 13.803], [3.325, 8.318, 13.929], [3.383, 4.268, 13.972], [0.232, 4.281, 14.964], [0.212, 8.303, 14.986], [0.219, 0.204, 14.944], [2.075, 2.214, 15.385], [2.076, 6.291, 15.418], [2.103, 10.463, 15.497], [4.389, 2.174, 15.85], [4.394, 10.45, 15.88], [4.395, 6.324, 15.906], [2.613, 8.346, 17.173], [2.624, 0.22, 17.195], [2.609, 4.243, 17.179], [0.494, 6.318, 17.208], [0.486, 10.434, 17.201], [0.487, 2.212, 17.192], [5.178, 8.378, 17.258], [5.192, 0.162, 17.232], [5.173, 4.26, 17.225], [4.422, 6.305, 18.562], [4.419, 10.438, 18.547], [4.416, 2.213, 18.56], [2.069, 6.308, 19.008], [2.07, 10.434, 18.993], [2.059, 2.22, 19.028], [0.284, 8.366, 19.512], [0.266, 0.175, 19.499], [0.263, 4.259, 19.495], [3.37, 8.374, 20.354], [3.345, 0.164, 20.398], [3.342, 4.261, 20.408], [5.141, 6.309, 20.885], [5.143, 10.432, 20.876], [5.133, 2.215, 20.897], [1.33, 6.292, 21.327], [1.331, 10.451, 21.317], [1.33, 2.214, 21.355], [5.673, 8.372, 22.724], [5.673, 0.178, 22.729], [5.674, 4.249, 22.733], [3.546, 6.302, 22.668], [3.547, 10.435, 22.662], [3.563, 2.213, 22.724], [2.053, 8.371, 22.526], [2.094, 0.164, 22.67], [2.092, 4.261, 22.676]]}}], "notes_on_the_results": {"notes": ["the chemical potentials given are in the middle of the range that the two crystals allow; the search could add or remove atoms at those, as if from a reservoir, and the interface energy includes what that gained; had the two crystals been their only source, with pure elements left over, the same cells would give about 2.6 J/m², or less if those elements reacted in turn"]}, "run_times": ["structure search with the learned potential PET-MAD (241 atoms): 1,304 s on 16 vCPUs (AMD EPYC).", "r²SCAN relaxation in our DFT code (241 atoms): 463 s on 16 vCPUs (Intel Xeon).", "r²SCAN single point in our DFT code (241 atoms): 2,267 s on 16 vCPUs (Intel Xeon)."]}